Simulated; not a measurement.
{"formula": "Ni4Au", "space_group": "I4/m", "property": "magnetocrystalline anisotropy and orbital moments", "method": {"name": "r²SCAN with spin–orbit coupling, in the projected form, by second variation, summed by tetrahedra, without the spins' canting", "program": "dft", "known_error": "On 20 ferromagnetic metals in our tests, given their measured structures and orders, it had the measured easy direction for 16 and the anisotropy constant within a factor of two for 10, but another order can reverse its sign. r²SCAN has no unique form for spins that can tilt. On 60 random magnets with small cells, in the DFT code but with smearing, older PAW data and coarser k-meshes, the spin–orbit part in its multicollinear form, which we trust less, differed from the projected form's by a median of 21%, and had the other sign for 6."}, "notes": ["The anisotropy field is 2K/M, the magnetic hardness is √(K/μ₀M²), and the bound on the energy product is for a coercivity as large as that field.", "With so heavy an element, second variation can be a third off a self-consistent result.", "The anisotropy is for 0 K, and includes the dipolar energy. We haven't tested the orbital moments against measurements.", "The remaining notes are on the crystal's structure and ground state.", "r²SCAN can give a metal moments that are too large, or that the real one lacks, and can choose the wrong order."], "structure": {"cell": {"a": 5.762, "c": 3.608}, "sites": [["Ni", "8h", 0.1896, 0.4068, 0], ["Au", "2a", 0, 0, 0]], "relaxed_in": "r²SCAN", "starting_structure": "a calculated one from the Alexandria database"}, "values": {"anisotropy_constant_MJ_per_m3": 1.14, "anisotropy_energy_meV_per_magnetic_atom": 0.11, "easy_axis": "c", "direction_is_clear_of_the_k_point_error": true, "anisotropy_field_T": 5.1, "magnetic_hardness_parameter": 2.13, "bound_on_the_energy_product_kJ_per_m3": 63, "spin_magnetisation_T": 0.56, "orbital_moments_μB": {"spins along c": {"Ni": 0.048, "Au": 0.031}, "spins along a": {"Ni": 0.048, "Au": 0.03}}}, "measured": ["Measured on Ni0.8Au0.2 (alloy, fcc, Fm-3m): saturation magnetisation 0.225 T (298 K, 1150 Å thick film, VSM)."], "ground_state": {"method": "r²SCAN", "program": "dft", "energy_above_hull_meV_per_atom": 96, "magnetic_order": "ferromagnetic"}, "notes_on_the_results": {"notes": ["Spin–orbit coupling is added to the collinear state by second variation. In r²SCAN the spin moments within atomic spheres are Ni 0.78, Au 0.05 μB.", "The easy axis is c. Spins at right angles to it, along a, cost 0.106 meV per magnetic atom more, so K = 1.14 MJ/m³, to within about 0.07 from the k-points and how they are summed.", "In meV per magnetic atom, the energy along a less that along c is made of +0.093 from spin–orbit coupling in second variation with smearing, +0.013 from removing the smearing and +0.000 from the dipolar fields between the atoms (without a sample's shape). Half the change in each element's spin–orbit energy is Ni +0.008, Au +0.084. That splits what two elements cause together equally between them, and would add up to the first part if second order were exact.", "Orbital moments are means over a site's atoms, projected on orthogonalised (Löwdin) atomic orbitals, in second variation, and positive where parallel to the atom's spin.", "The dipolar part is summed over the spin density of the run without spin–orbit coupling. It leaves out each atom's field on itself, taking an atom to be all the points that lie nearest to it.", "In its projected form, r²SCAN sees the spin density only along the direction that is being tested, so a tilt of the spins away from that direction has no exchange field. Symmetry lets the spins cant when they lie along some of these directions. The projected form leaves out the energy of that canting, which can exceed the whole anisotropy, and reverse its sign.", "The finest k-mesh has 27,000 points. The directions' energies are summed on it by tetrahedra, which have no smearing but converge more slowly with the k-mesh. The density, the spin and orbital moments and the elements' shares have a Gaussian smearing of 0.1 eV. The PAW data and the cutoff, of 528 eV, are the defaults of the DFT code."]}, "run_times": {"this_property": ["r²SCAN single point (5 atoms, 10×10×10 k-mesh, spin-polarised): 15 s on 4 vCPUs (Intel Xeon).", "NumPy and SciPy, dipolar sum over the spin density: 2 s on 4 vCPUs (Intel Xeon).", "r²SCAN single point with force-theorem magnetic anisotropy, continued from the converged state, 2 runs (5 atoms, 10×10×10 k-mesh, spin-polarised): 2.5 min (20×20×20 k-mesh for the non-self-consistent bands) and 5.8 min (30×30×30 k-mesh for the non-self-consistent bands) on 4 vCPUs (Intel Xeon).", "Together these used 34 vCPU-minutes."]}}